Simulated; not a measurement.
{"formula": "Ag3ZrCl8", "space_group": "C222", "property": "magnetic ground state among collinear orders", "method": {"name": "r²SCAN+rVV10", "program": "dft", "known_error": "On oxides and halides that come out as metals without a U in our tests, it told rightly whether a magnet has a net moment or is an antiferromagnet in 25 of 44, and gave moments to 32 of 38 that have no magnetic order. Its competing phases and elements may have used any of our builds. Put on one zero, their energies agreed within 0.13 meV per atom in nine of ten, but about one magnetic run in fifty ended in another state."}, "notes": ["The moments are spins alone, and a site's is that within a sphere whose radius is about 0.4 of its atom's shortest bond.", "A label such as Ag1 counts that element's sites, in the structure's order.", "Without a U, r²SCAN+rVV10 can turn an insulating oxide or halide with moments into a metal.", "r²SCAN+rVV10 can give a metal moments that are too large, or that the real one lacks, and can choose the wrong order."], "caution": "Some of these results are doubtful; see the notes after them.", "values": {"magnetic_order": "ferromagnetic", "kind_of_order_is_decided_in_this_method": false, "net_moment_μB_per_formula_unit": 0.35, "magnetisation_T": 0.014, "site_moments_μB": {"Ag1": 0.14, "Cl1": 0.05}, "spin_polarisation_at_fermi_level_percent": -56, "list_of_orders": [{"order": "spins opposed in half of the Ag1–Ag1 pairs at 6.54 Å", "energy_meV_per_magnetic_atom": -0.5}, {"order": "parallel spins", "energy_meV_per_magnetic_atom": 0}, {"order": "spins opposed in all of the Ag1–Ag1 pairs at 6.54 Å", "energy_meV_per_magnetic_atom": 0.8}, {"order": "no moments", "energy_meV_per_magnetic_atom": 11.8}]}, "structure": {"cell": {"a": 7.093, "b": 10.991, "c": 7.655}, "sites": [["Ag", "2a", 0, 0, 0], ["Ag", "4k", 0.25, 0.25, 0.7635], ["Zr", "2d", 0, 0, 0.5], ["Cl", "4g", 0, 0.2293, 0], ["Cl", "4h", 0, 0.2286, 0.5], ["Cl", "8l", 0.2517, -0.0041, 0.7228]], "relaxed_in": "r²SCAN+rVV10", "starting_structure": "a calculated one from the Alexandria database"}, "ground_state": {"method": "r²SCAN+rVV10", "program": "dft", "energy_above_hull_meV_per_atom": 34}, "notes_on_the_results": {"notes": ["By their coarse meshes of k-points, the list's energies can be several meV off.", "The polarisation is averaged over about 0.1 eV, and is negative since it favours the minority spin.", "The magnetic order is undecided, since the lowest states are too close to rank with confidence. One of them has opposed spins and no net moment, and the values are for another.", "This is the lowest state found from 11 collinear starts. The list's distances and energies, per magnetic atom, are from rougher runs with fewer k-points, on the structure relaxed from parallel spins. With the two compared states relaxed and with the full k-points, none of them lies lower. The atoms that count as magnetic here are 1/3 of the Ag.", "The ground state's Fermi level lies about 0.6 eV below a gap of about 1.7 eV, with 1 hole between them for every 12 atoms."]}}